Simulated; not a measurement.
{"formula": "TiGeO4", "space_group": "Cmmm", "property": "Seebeck coefficient against doping and temperature", "of": {"carriers": "electrons"}, "method": {"name": "Boltzmann equation at a constant relaxation time, on r²SCAN's bands with spin–orbit coupling", "program": "The DFT code and BoltzTraP2 26.3.1"}, "notes": ["Each mass is that of one parabolic band with as many electrons and the same conductivity or Seebeck coefficient.", "The values without an axis are for grains of all orientations side by side.", "While one sign of carrier conducts, the coefficient depends on how the relaxation time changes with energy, and not on its length. The second set of values has scattering in proportion to the density of states, which in doped crystals missed measurements by more, nearly always falling short, and sometimes had the wrong sign.", "Doping only moves the Fermi level in the static crystal's bands, which is crude at 10²¹ per cm³. Phonon drag and polarons are left out, and whether the crystal can be so doped or so heated isn't calculated.", "The remaining notes are on the crystal's structure and ground state.", "The gap in r²SCAN is typically 20 to 30% too narrow, by our tests."], "caution": "Some of these results are doubtful; see the notes after them.", "structure": {"cell": {"a": 6.384, "b": 6.42, "c": 2.894}, "sites": [["Ti", "2a", 0, 0, 0], ["Ge", "2c", 0.5, 0, 0.5], ["O", "4h", 0.2002, 0, 0.5], ["O", "4i", 0, 0.3098, 0]], "relaxed_in": "r²SCAN", "starting_structure": "a calculated one, made by putting other elements into a structure from the Materials Project or the Crystallography Open Database and relaxing it with the learned potential PET-OMat"}, "values": {"net_doping_per_cm3": [1e+18, 1e+19, 1e+20, 1e+21], "seebeck_coefficient_microvolt_per_K": {"300 K": [-446, -252, -95, -34], "600 K": [-544, -348, -169, -71], "900 K": [-612, -414, -228, -103]}, "seebeck_coefficient_with_scattering_by_density_of_states_microvolt_per_K": {"300 K": [-394, -202, -55, 8], "600 K": [-481, -285, -107, 4], "900 K": [-535, -338, -150, -13]}, "seebeck_coefficient_by_axis_microvolt_per_K": {"a": {"300 K": [-446, -253, -95, -33], "600 K": [-544, -348, -168, -64], "900 K": [-608, -411, -224, -88]}, "b": {"300 K": [-437, -244, -84, -7], "600 K": [-525, -328, -145, -18], "900 K": [-576, -378, -188, -34]}, "c": {"300 K": [-450, -257, -100, -40], "600 K": [-553, -357, -178, -84], "900 K": [-626, -429, -244, -121]}}, "conductivity_over_relaxation_time_1e18_per_ohm_m_s": {"300 K": [0.04, 0.4, 3.6, 24], "600 K": [0.036, 0.36, 3.4, 24], "900 K": [0.032, 0.32, 3.0, 22]}, "conductivity_over_relaxation_time_by_axis_1e18_per_ohm_m_s": {"a": {"300 K": [0.035, 0.34, 3.1, 21], "600 K": [0.031, 0.31, 2.9, 20], "900 K": [0.027, 0.27, 2.6, 18]}, "b": {"300 K": [0.028, 0.28, 2.3, 8.6], "600 K": [0.023, 0.23, 2.0, 7.9], "900 K": [0.018, 0.18, 1.6, 6.9]}, "c": {"300 K": [0.057, 0.57, 5.5, 44], "600 K": [0.054, 0.54, 5.2, 43], "900 K": [0.05, 0.5, 4.9, 41]}}, "undoped_seebeck_coefficient_microvolt_per_K": {"900 K": -366}, "undoped_seebeck_coefficient_with_scattering_by_density_of_states_microvolt_per_K": {"900 K": -765}, "undoped_seebeck_coefficient_by_axis_microvolt_per_K": {"a": {"900 K": -289}, "b": {"900 K": 101}, "c": {"900 K": -696}}, "undoped_conductivity_over_relaxation_time_1e18_per_ohm_m_s": {"900 K": 0.00013}, "undoped_conductivity_over_relaxation_time_by_axis_1e18_per_ohm_m_s": {"a": {"900 K": 0.00012}, "b": {"900 K": 0.0001}, "c": {"900 K": 0.00017}}, "undoped_carriers_of_each_sign_per_cm3": {"900 K": 2800000000000000.0}, "fermi_level_above_the_conduction_band_bottom_eV": {"300 K": [-0.07, 0.0, 0.1, 0.37], "600 K": [-0.2, -0.07, 0.07, 0.35], "900 K": [-0.35, -0.17, 0.03, 0.32]}, "conductivity_mass_in_electron_masses": {"300 K": [0.7, 0.71, 0.77, 1.2], "600 K": [0.78, 0.79, 0.84, 1.2], "900 K": [0.88, 0.89, 0.93, 1.3]}, "seebeck_mass_in_electron_masses": {"300 K": [0.69, 0.69, 0.73, 1.1], "600 K": [0.74, 0.75, 0.78, 1.2], "900 K": [0.83, 0.84, 0.88, 1.2]}, "highest_power_factor_over_relaxation_time_1e10_W_per_m_K2_s": {"300 K": 3.4, "600 K": 12, "900 K": 23}, "doping_at_that_power_factor_per_cm3": {"300 K": 5e+19, "600 K": 1e+21, "900 K": 1e+21}, "seebeck_coefficient_at_that_power_factor_microvolt_per_K": {"300 K": -130, "600 K": -71, "900 K": -103}, "with_a_coefficient_of_at_least_100_microvolt_per_K": {"highest_power_factor_over_relaxation_time_1e10_W_per_m_K2_s": {"600 K": 10}, "doping_at_that_power_factor_per_cm3": {"600 K": 3e+20}, "seebeck_coefficient_at_that_power_factor_microvolt_per_K": {"600 K": -101}}, "gap_of_these_bands_eV": 1.71}, "ground_state": {"method": "r²SCAN", "program": "dft", "energy_above_hull_meV_per_atom": 15, "magnetic_order": "none"}, "notes_on_the_results": {"notes": ["The bands have a gap of 1.71 eV, against a gap of 1.71 eV without spin–orbit coupling.", "Within 0.3 eV of their bottom, the conduction bands have minima at Γ (one valley).", "The sums count the calculated bands' states within 1.2 eV of the band edges, with BoltzTraP2's limit on the Fermi function's argument (fd._FD_XMAX) set to 60. For the second set, our script finds the mean squared velocity at each energy in bins of 0.005 meV, on up to eight randomly shifted k-meshes.", "BoltzTraP2 interpolated the bands from 181 k-points that symmetry leaves distinct, and misses further points near the edges by about 1 meV. As a check, the sums were repeated with those further points in the interpolation, with other random shifts. That changes the given tables of Seebeck coefficients and conductivities by 1% or less, with a coefficient's size taken as at least 86 μV/K and at most 500.", "The undoped values hang on the gap, and the coefficient above all on the assumption that electrons and holes have the same relaxation time. At 900 K they hold only for a perfect crystal, since a real one's defects can outnumber so few carriers. At 300 and 600 K so few carriers cross the gap that they aren't given.", "The highest power factor is sought among the dopings of 10¹⁷ to 10²¹ per cm³ that give the coefficient the carriers' own sign, and leave the Fermi level within 0.5 eV of the gap. At 600 and 900 K it is still rising at one of those limits. At 600 K its coefficient is under 100 μV/K in size, so the carriers' own conduction of heat would leave a poor thermoelectric."], "on_the_method": {"known_error": "In our only tests with gaps over 1 eV in r²SCAN, on three oxides and TiCoSb, whose gaps reach 2.2 eV, it fell short of all 14 measured coefficients, typically by a third."}}, "run_times": {"this_property": ["r²SCAN+SOC single point with band energies (6 atoms, 144 k-points, bands at 105 k-points): 6 s on 16 vCPUs (AMD EPYC).", "r²SCAN+SOC single point with band energies, 2 runs (6 atoms, 144 k-points): 10 s (bands at 31 k-points) and 12 s (bands at 69 k-points) on 4 vCPUs (AMD EPYC).", "BoltzTraP2, band interpolation and Boltzmann transport, 2 runs (6 atoms, 5 bands): 19 s (181 irreducible k-points) and 20 s (205 irreducible k-points) on 4 vCPUs (AMD EPYC).", "BoltzTraP2, band interpolation and search for valleys (6 atoms, 5 bands, 181 irreducible k-points): 4 s on 4 vCPUs (AMD EPYC).", "Together these used 5.9 vCPU-minutes."]}}